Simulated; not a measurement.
{"formula": "ZnCoCr4O8", "space_group": "F-43m", "property": "dielectric response", "method": {"name": "r²SCAN+U (U = 2.3 eV on Co and 1 eV on Cr) finite displacements for the vibrations and the Born charges, by forces and Berry phases, and HSE06 perturbation theory for the electronic permittivity, at 0 K, in its magnetic order and averaged over that order's domains", "program": "dft", "known_error": "In our tests of this method on magnetic insulators in which HSE06 gave a value, most of them with a U, the electronic permittivity was typically 5% from the measured one (12 crystals, whose mean errors reached 10%), and the static one typically 7% (15, many measured at room temperature, whose mean errors reached 21%)."}, "notes": ["Perturbation theory here doesn't take r²SCAN with spin, so the electronic permittivity is HSE06's, on the same structure.", "The indices and the reflectance, at normal incidence, hold well below the gap and above the vibrations, and the polarisability is by Clausius and Mossotti's relation.", "Tensors have x along a and y in the plane of a and b, and a Born tensor is that of the atom at its site's listed position, with a row for each direction of the field. An element's sites are numbered in the structure's order.", "The listed frequencies are harmonic, at Γ and transverse, with each degenerate set given once. Stability away from Γ wasn't calculated.", "The static permittivity is for a cell that keeps its shape, so it leaves out any part from a piezoelectric strain.", "The remaining notes are on the crystal's structure and ground state.", "In our tests on oxides, the gap in r²SCAN with a U missed measured ones by 0.5 eV on average, and was about as often too wide as too narrow.", "r²SCAN+U can choose the wrong magnetic order, or give one to a crystal that really has none."], "caution": "The crystal's structure or ground state is in some doubt; see the notes after the results.", "values": {"static_permittivity": 9.34, "electronic_permittivity": 4.51, "ionic_permittivity": 4.82, "refractive_index": 2.12, "principal_refractive_indices": [2.125, 2.125, 2.125], "birefringence": 0.0, "reflectance_below_the_gap": 0.13, "electronic_polarisability_Å3_per_formula_unit": 18.7, "static_permittivity_tensor": [[9.34, 0, 0], [0, 9.34, 0], [0, 0, 9.34]], "electronic_permittivity_tensor": [[4.51, 0, 0], [0, 4.51, 0], [0, 0, 4.51]], "born_charges_e": [{"site": "Zn", "mean": 2.31}, {"site": "Co", "mean": 2.36}, {"site": "Cr", "mean": 3.02, "tensor": [[3.02, 0.57, 0.57], [0.57, 3.02, 0.57], [0.57, 0.57, 3.02]]}, {"site": "O1", "mean": -2.1, "tensor": [[-2.1, -0.03, -0.03], [-0.03, -2.1, -0.03], [-0.03, -0.03, -2.1]]}, {"site": "O2", "mean": -2.09, "tensor": [[-2.09, 0.02, 0.02], [0.02, -2.09, 0.02], [0.02, 0.02, -2.09]]}], "infrared_active_frequencies_cm-1": [184, 200, 371, 485, 510, 602, 604], "permittivity_that_each_adds": [0.3, 0.33, 0.35, 3.18, 0.01, 0.08, 0.58], "other_optical_frequencies_cm-1": [206, 311, 432, 453, 459, 462, 488, 652, 687], "highest_polar_longitudinal_frequency_cm-1": 716}, "structure": {"cell": {"a": 8.339}, "sites": [["Zn", "4a", 0, 0, 0], ["Co", "4c", 0.25, 0.25, 0.25], ["Cr", "16e", 0.625, 0.625, 0.625], ["O", "16e", 0.3867, 0.3867, 0.3867], ["O", "16e", 0.8639, 0.8639, 0.8639]], "relaxed_in": "r²SCAN+U (U = 2.3 eV on Co and 1 eV on Cr)", "starting_structure": "a calculated one from the Materials Project"}, "ground_state": {"method": "r²SCAN+U", "program": "dft", "energy_above_hull_meV_per_atom": 1, "magnetic_order": "antiferromagnetic", "kind_of_order_is_decided_in_this_method": false}, "notes_on_the_results": {"notes": ["Of the 4.82 that the ions add to the mean permittivity, 3.18 comes from the vibration at 485 cm⁻¹ (kinetic energy 67% O and 33% Cr) and 0.58 from that at 604 cm⁻¹ (81% O and 18% Cr). The lowest vibration that adds 0.1 or more is at 184 cm⁻¹ (76% Zn and 11% Cr), and adds 0.30. The polar vibrations' mean frequency, weighted by what each adds and taken over inverse squares, is 371 cm⁻¹.", "The lowest optical vibration's kinetic energy is 76% Zn and 11% Cr, and the highest one's 100% O.", "For comparison, the crystal was relaxed again and calculated wholly in PBEsol, with a U of 3.32 eV on Co and 2.8 eV on Cr. Its volume there is 0.8% smaller. Its gap on the k-mesh is then 2.43 eV. That gives a mean electronic permittivity of 5.55 and a static one of 10.2, with the lowest vibration at 179 cm⁻¹. That relaxation, and any run in PBEsol with phonons or Berry phases, count in this record's times, but not in its values.", "The remaining notes are on the crystal's structure and ground state.", "The magnetic order is undecided, since the lowest states are too close to rank with confidence.", "The gap depends on the order: in r²SCAN+U and on the same k-points, another state, with a net moment of 3.0 μB per formula unit, has a gap that is 0.35 eV narrower.", "In its magnetic order, a distortion strains the crystal by up to 0.5% and shifts atoms by up to 0.02 Å, which is averaged out in the structure that is given."]}, "run_times": {"this_property": ["r²SCAN+U finite-difference Γ-point phonons with their ground state (28 atoms, 64 k-points, spin-polarised): 22 min on 16 vCPUs (AMD EPYC).", "r²SCAN+U single point with Berry-phase polarisation, 51 runs (28 atoms, 75 k-points, spin-polarised): 18 to 64 s each on 16 vCPUs (AMD EPYC), summing to 37 min.", "HSE06 single point (28 atoms, 18 k-points, spin-polarised): 6.0 min on 16 vCPUs (AMD EPYC).", "HSE06 DFPT permittivity and Born charges with their ground state (28 atoms, 18 k-points, further k-points of its own for the field's response, spin-polarised): 4.8 min on 32 vCPUs (AMD EPYC).", "PBEsol+U single point, 2 runs (28 atoms, 32 k-points, spin-polarised): 25 to 30 s each on 4 vCPUs (AMD EPYC).", "PBEsol+U single point (28 atoms, 192 k-points, spin-polarised): 28 s on 16 vCPUs (AMD EPYC).", "PBEsol+U search for the lowest filling of the orbitals (28 atoms, 15 k-points, spin-polarised, light settings): 92 s on 4 vCPUs (AMD EPYC).", "PBEsol+U relaxation (28 atoms, 32 k-points, spin-polarised, 5 steps): 23 s on 16 vCPUs (AMD EPYC).", "PBEsol+U single point with band energies, 3 runs (28 atoms, 192 k-points, spin-polarised): from 38 s (bands at 43 k-points) to 60 s (bands at 87 k-points) on 16 vCPUs (AMD EPYC), summing to 2.3 min.", "PBEsol+U DFPT Γ-point phonons, permittivity and Born charges with their ground state (28 atoms, 64 k-points, further k-points of its own for the field's response, spin-polarised): 3.5 min on 16 vCPUs (AMD EPYC).", "Together these used 22 vCPU-hours."]}}